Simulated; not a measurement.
{"formula": "SrBi2Nb2O9", "space_group": "Cmc2_1", "property": "point defect", "of": {"defect": "interstitial H"}, "method": {"name": "HSE06 supercell at one k-point, with the atoms held where r²SCAN left them after a search in PBEsol, and corrected for its size", "program": "VASP 6.6.1, with our DFT code for the band gap and the permittivities, and pydefect 0.10.1 for the correction"}, "notes": ["Charges from +1 to −1 were calculated, in a supercell of 112 atoms whose images lie 11.2 Å apart. There, at one mean-value k-point, away from Γ, VASP relaxed eleven defect structures with PBEsol, and then, with r²SCAN, the best at each charge that the defect held. A relaxation stops, often at its first step in the second functional, once it is predicted to gain under 4 meV more in the first or 8 meV in the second, and that gain is counted. One that runs out of steps may have up to 50 meV left. The size correction (after Kumagai and Oba) uses a static permittivity of 49 to 185 by axis.", "Only its likeliest places were calculated, so a lower one may have been missed."], "caution": "Some of these results are doubtful; see the notes after them.", "structure": {"cell": {"a": 24.981, "b": 5.573, "c": 5.591}, "sites": [["Sr", "4a", 0, 0.25, 0], ["Bi", "8b", 0.1998, 0.2188, 0.078], ["Nb", "8b", 0.0835, 0.2504, 0.4966], ["O", "4a", 0, 0.297, 0.4636], ["O", "8b", 0.0675, 0.0188, 0.7378], ["O", "8b", 0.0847, 0.4754, 0.1987], ["O", "8b", 0.1567, 0.1833, 0.4613], ["O", "8b", 0.2501, 0.479, 0.2829]], "relaxed_in": "r²SCAN", "starting_structure": "a calculated one from the Materials Project"}, "values": {"stable_charges": null, "transition_levels": null}, "ground_state": {"method": "r²SCAN", "program": "our DFT code", "energy_above_hull_meV_per_atom": 0, "magnetic_order": "none"}, "notes_on_the_results": {"notes": ["VASP then ran HSE06 on five of the defect's structures and on the perfect cell, with the atoms held. Those are the states that were stable in r²SCAN or might become so, and the hybrid hasn't tested any other charge. The valence-band top is the perfect cell's highest level, moved by r²SCAN's step from its k-point to the true top, and the gap of 3.6 eV is HSE06's by our DFT code. These values leave out spin–orbit coupling, which widens the ground state's gap by 0.02 eV.", "Its levels in HSE06 aren't settled, since not every run finished soundly.", "Counting from the valence-band top, the study from r²SCAN's energies, in the same gap, has (+1/0) at 3.39 eV.", "These further numbers aren't settled. By HSE06's own states, at +1, 0 and −1, (+1/0) lies 0.46 eV below the conduction-band bottom.", "The remaining notes are on the crystal's structure and ground state.", "Without spin–orbit coupling, a wide gap in r²SCAN of an oxide of Bi is typically within about 10% of the measured edge of absorption."], "on_the_method": {"known_error": "This sort of defect wasn't checked systematically, but donors' levels deeper than 0.1 eV were 0.3 eV from measured ones on average, and anion vacancies' 0.5 eV."}}, "run_times": {"this_property": ["Our DFT code, r²SCAN single point (28 atoms, 36 k-points): 16 s on 4 vCPUs (Intel Xeon 6975P-C).", "Our DFT code, HSE06 single point (28 atoms, 36 k-points): 2.2 min on 16 vCPUs (AMD EPYC).", "Our DFT code, HSE06 single point with band energies (28 atoms, 36 k-points, bands at 1 k-point): 3.3 min on 16 vCPUs (AMD EPYC).", "Our DFT code, r²SCAN single point with band energies (28 atoms, 72 k-points, bands at 4 k-points): 15 s on 16 vCPUs (AMD EPYC).", "Our DFT code, r²SCAN DFPT Γ-point phonons, permittivity and Born charges with their ground state (28 atoms, 48 k-points, further k-points of its own for the field's response): 3.0 min on 16 vCPUs (AMD EPYC).", "pydefect, finite-size charge corrections, 17 runs: 2 to 3 s each on 4 vCPUs (AMD EPYC), summing to 45 s.", "Its runs, timed or not, include those on the perfect crystal, and the semilocal search for the defect's structures."]}}